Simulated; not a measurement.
{"formula": "Au2Zn8Sn", "space_group": "C2/m", "property": "electric field gradients and quadrupole couplings", "method": {"name": "r²SCAN", "program": "dft", "known_error": "These runs use's own PAW data, which differ from the ground state's."}, "notes": ["The gradients are for atoms at rest. Vzz is the tensor's principal value of largest size. A coupling is the size of eQVzz/h, for the isotope's tabulated quadrupole moment Q (Stone, IAEA, INDC(NDS)-0833, 2021). A site's number counts its element's sites in the structure's order.", "Spin–orbit coupling is left out, which can move the gradients at and beside Au and Sn. In our tests it moved some heavy elements' by next to nothing, and Bi's in Bi₂Se₃ by over half.", "The remaining notes are on the crystal's structure and ground state.", "r²SCAN puts grey tin, the reference for Sn, about 0.1 eV per atom too far below white tin, the metal (against the real difference in Mehl et al., arXiv:2010.07168). So a metal's formation energy can be about 0.1 eV too high for each Sn atom, as our fit to measured intermetallics also finds, with a wide scatter. That changes its energy above the hull only where elemental Sn is a competing phase."], "caution": "Some of these results are doubtful; see the notes after them.", "structure": {"cell": {"a": 11.431, "b": 5.422, "c": 6.086, "beta": 96.2}, "sites": [["Au", "4i", 0.2405, 0, 0.2182], ["Zn", "4i", 0.2829, 0, 0.81], ["Zn", "4i", 0.4749, 0, 0.1959], ["Zn", "8j", 0.1134, 0.2368, 0.4978], ["Sn", "2a", 0, 0, 0]], "relaxed_in": "r²SCAN", "starting_structure": "a calculated one from the Alexandria database"}, "values": {"sites": {"Au": {"Vzz_1e21_V_per_m2": -6.39, "asymmetry": 0.36, "Vzz_axis": "at 54° to its shortest bond (to Zn)", "isotope": "197Au", "quadrupole_coupling_size_MHz": 84.5, "highest_NQR_line_MHz": 43.1}, "Zn1": {"Vzz_1e21_V_per_m2": 3.53, "asymmetry": 0.12, "isotope": "67Zn", "quadrupole_coupling_size_MHz": 10.4, "highest_NQR_line_MHz": 3.11}, "Zn2": {"Vzz_1e21_V_per_m2": -3.01, "asymmetry": 0.67, "isotope": "67Zn", "quadrupole_coupling_size_MHz": 8.89, "highest_NQR_line_MHz": 2.48}, "Zn3": {"Vzz_1e21_V_per_m2": -2.44, "asymmetry": 0.41, "isotope": "67Zn", "quadrupole_coupling_size_MHz": 7.19, "highest_NQR_line_MHz": 2.09}, "Sn": {"Vzz_1e21_V_per_m2": 14.5, "asymmetry": 0.08}}}, "ground_state": {"method": "r²SCAN", "program": "dft", "energy_above_hull_meV_per_atom": 136, "magnetic_order": "none"}, "notes_on_the_results": {"notes": ["At Au, a coarser mesh of k-points changes the gradient by 8%.", "By Löwdin's projections in the DFT code, Au's d orbitals hold 9.76 electrons, and dxy + dx²−y² − (dxz + dyz)/2 − dz² is +0.01, with z along the axis of Vzz. These counts move charge from anions to cations, so they compare only between sites with like neighbours, and to about 0.03 electron. A positive imbalance makes Vzz more positive, but uneven p orbitals, which aren't counted, often outweigh it.", "The gradient at Au is less sure than the known error says. Those of linear gold(I) were 11 to 38% too small, and those of square-planar gold(III) up to 1.9 mm/s off, most of all where the measured one is near zero.", "At Zn1, Zn2, Zn3 and Sn, a coarser mesh of k-points may change the gradient by up to a quarter, or by 0.04 × 10²¹ V/m² where it is small."]}, "run_times": {"this_property": ["r²SCAN single point with electric field gradients (11 atoms, 1,152 k-points): 58 s on 4 vCPUs (Intel Xeon).", "r²SCAN single point with electric field gradients on a coarser k-mesh as a check (11 atoms, 480 k-points): 34 s on 4 vCPUs (Intel Xeon).", "r²SCAN single point (11 atoms, 480 k-points): 35 s on 16 vCPUs (Intel Xeon).", "Together these used 15 vCPU-minutes."]}}